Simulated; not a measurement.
{"formula": "Rb2Pt2RhS4", "space_group": "Fmmm", "property": "magnetic ground state among collinear orders", "method": {"name": "r²SCAN+rVV10", "program": "dft", "known_error": "On metals with no moment on V to Ni or in an f shell in our tests, it told rightly whether a magnet has a net moment or is an antiferromagnet in 4 of 7, gave moments to 7 of 18 that have no magnetic order, and made weak magnets' moments several times too large. Its competing phases and elements may have used any of our builds. Put on one zero, their energies agreed within 0.13 meV per atom in nine of ten, but about one magnetic run in fifty ended in another state."}, "notes": ["The moments are spins alone, and a site's is that within a sphere whose radius is about 0.4 of its atom's shortest bond.", "The values with spin–orbit coupling rest on a further run, with no atom moved and the spins started along c. All the others leave it out.", "The magnetic orders were compared without spin–orbit coupling, which is strong on Rh, and can change which is lowest.", "r²SCAN+rVV10 can give a metal moments that are too large, or that the real one lacks, and can choose the wrong order."], "caution": "Some of these results are doubtful; see the notes after them.", "structure": {"cell": {"a": 6.455, "b": 10.123, "c": 13.299}, "sites": [["Rb", "8i", 0, 0, 0.3415], ["Pt", "8e", 0.25, 0.25, 0], ["Rh", "4a", 0, 0, 0], ["S", "16m", 0, 0.175, 0.1152]], "relaxed_in": "r²SCAN+rVV10", "starting_structure": "a calculated one from the Open Quantum Materials Database"}, "values": {"magnetic_order": "antiferromagnetic", "kind_of_order_is_decided_in_this_method": false, "net_moment_μB_per_formula_unit": 0.0, "site_moments_μB": {"Pt": [0.17, -0.17, 0.12, -0.12, 0.0], "Rh": [0.57, -0.57]}, "with_spin_orbit": {"sizes_of_spin_moments_μB": {"Pt": {"from": 0.0, "to": 0.16}, "Rh": 0.55}}, "without_it_on_the_same_k_points": {"sizes_of_spin_moments_μB": {"Pt": {"from": 0.0, "to": 0.16}, "Rh": 0.57}}, "list_of_orders": [{"order": "parallel spins", "energy_meV_per_magnetic_atom": 0}, {"order": "spins opposed in none of the Rh–Rh pairs at 6.00 Å and all at 7.40 Å", "energy_meV_per_magnetic_atom": 0.3}, {"order": "the ground state's order (spins opposed in 1/4 of the Rh–Rh pairs at 6.00 Å and 3/4 at 7.40 Å)", "energy_meV_per_magnetic_atom": 11.0}, {"order": "spins opposed in half of the Rh–Rh pairs at 6.00 Å and half at 7.40 Å", "energy_meV_per_magnetic_atom": 41}, {"order": "spins opposed in all of the Rh–Rh pairs at 6.00 Å and all at 7.40 Å (0.4 μB on Rh)", "energy_meV_per_magnetic_atom": 62}]}, "ground_state": {"method": "r²SCAN+rVV10", "program": "dft", "energy_above_hull_meV_per_atom": 52}, "notes_on_the_results": {"notes": ["By their coarse meshes of k-points, the list's energies can be several meV off.", "The magnetic order is undecided, since the lowest states are too close to rank with confidence. One of them has a net moment of 1.0 μB per formula unit, and the values are for another. Spins are opposed in 1/4 of the Rh–Rh pairs at 6.00 Å and in half at 6.46 Å.", "This is the lowest state found from seven collinear starts. The list's distances and energies, per Rh, are from rougher runs with fewer k-points, on the structure relaxed from parallel spins. With the two compared states relaxed and with the full k-points, this state lies 2.9 meV per Rh below parallel spins. The list leaves out further states, from +64 up.", "In its magnetic order, a distortion strains the crystal by up to 0.5% and shifts atoms by up to 0.08 Å, which is averaged out in the structure that is given."]}}